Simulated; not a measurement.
{"formula": "Ag2MgSiSe4", "space_group": "I-42m", "property": "electronic permittivity and Born charges", "method": {"name": "HSE06 perturbation theory, with the ions held, on the structure from r²SCAN+rVV10", "program": "dft", "known_error": "In our tests of HSE06 on 19 crystals without moments, the electronic permittivity was typically 2% from the measured one, and at worst 35% too low."}, "notes": ["Those differ slightly, which adds to the error of any difference between the runs, and can by itself fail a check.", "The indices and the reflectance, at normal incidence, hold well below the gap and above the vibrations, and the polarisability is by Clausius and Mossotti's relation. A single permittivity is a mean over directions, and the single index and the reflectance follow from the mean electronic permittivity. The principal indices are listed lowest first, and the birefringence is their spread.", "Tensors have x along a and y in the plane of a and b, and a Born tensor is that of the atom at its site's listed position, with a row for each direction of the field.", "The structure's stability wasn't tested in HSE06.", "The remaining notes are on the crystal's structure and ground state.", "r²SCAN+rVV10 puts Cu's and Ag's filled d levels too high, so such a compound's gap is typically 0.6 to 1.1 eV too narrow, and can close."], "caution": "Some of these results are doubtful; see the notes after them.", "values": {"electronic_permittivity": 5.86, "refractive_index": 2.42, "principal_refractive_indices": [2.381, 2.381, 2.499], "birefringence": 0.118, "reflectance_below_the_gap": 0.172, "electronic_polarisability_Å3_per_formula_unit": 29.3, "electronic_permittivity_tensor": [[5.67, 0, 0], [0, 5.67, 0], [0, 0, 6.24]], "born_charges_e": [{"site": "Ag", "mean": 1.13, "tensor": [[1.05, 0.02, 0], [-0.02, 1.05, 0], [0, 0, 1.27]]}, {"site": "Mg", "mean": 2.1, "tensor": [[2.44, 0, 0], [0, 2.44, 0], [0, 0, 1.42]]}, {"site": "Si", "mean": 2.66, "tensor": [[2.56, 0, 0], [0, 2.56, 0], [0, 0, 2.87]]}, {"site": "Se", "mean": -1.75, "tensor": [[-1.77, -0.56, 0.29], [-0.56, -1.77, 0.29], [0.39, 0.39, -1.71]]}]}, "structure": {"cell": {"a": 5.743, "c": 12.034}, "sites": [["Ag", "4d", 0, 0.5, 0.25], ["Mg", "2a", 0, 0, 0], ["Si", "2b", 0, 0, 0.5], ["Se", "8i", 0.2267, 0.2267, 0.3874]], "relaxed_in": "r²SCAN+rVV10", "starting_structure": "a calculated one, made by putting other elements into a structure from the Materials Project or the Crystallography Open Database and relaxing it with the learned potential PET-OMat"}, "ground_state": {"method": "r²SCAN+rVV10", "program": "dft", "energy_above_hull_meV_per_atom": 55, "magnetic_order": "none"}, "notes_on_the_results": {"notes": ["The field's k-mesh was a little too coarse. So HSE06's response is corrected by two thirds of the change that r²SCAN shows from that mesh to a converged one, since HSE06's electronic permittivity changed by about that share in our tests. Uncorrected, the mean electronic permittivity is 5.82.", "Where the gap without exact exchange is narrow or closed, as it is here, HSE06's electronic permittivity can be far off."]}, "run_times": {"this_property": ["HSE06 single point (8 atoms, 36 k-points): 23 s on 16 vCPUs (AMD EPYC).", "HSE06 DFPT permittivity and Born charges with their ground state (8 atoms, 36 k-points): 14 min on 16 vCPUs (AMD EPYC).", "HSE06 DFPT permittivity and Born charges with their ground state (8 atoms, 147 k-points): 66 min on 32 vCPUs (AMD EPYC).", "r²SCAN DFPT permittivity and Born charges with their ground state (8 atoms, 36 k-points): 1.8 min on 4 vCPUs (AMD EPYC).", "r²SCAN DFPT permittivity and Born charges with their ground state (8 atoms, 147 k-points): 2.1 min on 16 vCPUs (AMD EPYC).", "r²SCAN DFPT permittivity and Born charges with their ground state (8 atoms, 147 k-points, further k-points of its own for the field's response): 32 s on 16 vCPUs (AMD EPYC).", "Together these used 40 vCPU-hours."]}}